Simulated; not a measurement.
{"formula": "V3GaCN", "space_group": "P-3m1", "property": "electric field gradients and quadrupole couplings", "method": {"name": "r²SCAN", "program": "dft", "known_error": "In our tests on 74 crystals, none a known magnet or with a U, 83 quadrupole couplings lay typically 10% from the measured ones, but small ones can be far off, and in four salts with nearly degenerate d orbitals Fe's Mössbauer splittings were mostly 1.6 to 3 times too large."}, "notes": ["The gradients are for atoms at rest. Vzz is the tensor's principal value of largest size. A coupling is the size of eQVzz/h, for the isotope's tabulated quadrupole moment Q (Stone, IAEA, INDC(NDS)-0833, 2021). A site's number counts its element's sites in the structure's order.", "The gradients are those of the magnetic state, whose order, uneven filling of the orbitals or slight distortion can give a site a gradient or an asymmetry that the structure's symmetry forbids. Where it makes a site's atoms differ, the largest is given. An NQR line leaves out the hyperfine field of that order, which would split it.", "The remaining notes are on the crystal's structure and ground state.", "r²SCAN can give a metal moments that are too large, or that the real one lacks, and can choose the wrong order."], "caution": "Some of these results are doubtful; see the notes after them.", "structure": {"cell": {"a": 2.918, "c": 17.696}, "sites": [["V", "1a", 0, 0, 0], ["V", "1b", 0, 0, 0.5], ["V", "2d", "1/3", "2/3", 0.1308], ["V", "2d", "1/3", "2/3", 0.3706], ["Ga", "2c", 0, 0, 0.2511], ["C", "2d", "1/3", "2/3", 0.5697], ["N", "2d", "1/3", "2/3", 0.9316]], "relaxed_in": "r²SCAN", "starting_structure": "a calculated one from the Open Quantum Materials Database"}, "values": {"sites": {"V1": {"Vzz_1e21_V_per_m2": 3.15, "asymmetry": 0.18, "isotope": "51V", "quadrupole_coupling_size_MHz": 3.96, "highest_NQR_line_MHz": 0.845}, "V2": {"Vzz_1e21_V_per_m2": -1.18, "asymmetry": 0.42, "isotope": "51V", "quadrupole_coupling_size_MHz": 1.48, "highest_NQR_line_MHz": 0.312}, "V3": {"Vzz_1e21_V_per_m2": 1.25, "asymmetry": 0.9, "isotope": "51V", "quadrupole_coupling_size_MHz": 1.57, "highest_NQR_line_MHz": 0.307}, "V4": {"Vzz_1e21_V_per_m2": 0.79, "asymmetry": 0.6, "isotope": "51V", "quadrupole_coupling_size_MHz": 0.997, "highest_NQR_line_MHz": 0.206}, "Ga": {"Vzz_1e21_V_per_m2": -13.6, "asymmetry": 0.06, "Vzz_axis": "along c", "isotope": "69Ga", "quadrupole_coupling_size_MHz": 56.3, "highest_NQR_line_MHz": 28.1}, "C": {"Vzz_1e21_V_per_m2": 0.26, "asymmetry": 0.3}, "N": {"Vzz_1e21_V_per_m2": 0.13, "asymmetry": 0.74, "isotope": "14N", "quadrupole_coupling_size_MHz": 0.065, "highest_NQR_line_MHz": 0.061}}}, "ground_state": {"method": "r²SCAN", "program": "dft", "energy_above_hull_meV_per_atom": 54, "magnetic_order": "antiferromagnetic"}, "notes_on_the_results": {"notes": ["By Löwdin's projections, Ga's p orbital along the axis of Vzz holds 1.05 electrons, and the two across it 0.67 each on average. These counts move charge from anions to cations, so they compare only between sites with like neighbours, and to about 0.03 electron. In our tests such counts followed large changes of a gradient, but not always those of about 10%.", "At V1, V2, V3, V4, C and N, a coarser mesh of k-points may change the gradient by up to a quarter, or by 0.04 × 10²¹ V/m² where it is small.", "Where the asymmetry is near 1, Vzz's sign and axis say little.", "The remaining notes are on the crystal's structure and ground state.", "In its magnetic order, a distortion strains the crystal by up to 0.5% and shifts atoms by up to 0.02 Å, which is averaged out in the structure that is given."]}, "run_times": {"this_property": ["r²SCAN single point with electric field gradients, 2 runs (24 atoms, spin-polarised): 2.1 min (336 k-points) and 4.4 min (704 k-points) on 16 vCPUs (AMD EPYC).", "r²SCAN single point (24 atoms, 576 k-points, spin-polarised): 5.2 min on 16 vCPUs (AMD EPYC).", "Together these used 3.1 vCPU-hours."]}}